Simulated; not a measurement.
{"formula": "SrMnNpO5", "space_group": "P-1", "property": "band gap", "method": {"name": "HSE06, without phonons or spin–orbit coupling", "program": "dft", "known_error": "We have no test on such magnets, and in our tests on four magnetic dioxides of actinides HSE06 missed the measured gap by 0.3 eV on average."}, "notes": ["The least direct gap is taken within one spin.", "Spin–orbit coupling, which is left out, splits a partly filled f shell, and may change this gap markedly.", "Coordinates of k are in the reciprocal axes of the conventional cell.", "The remaining notes are on the crystal's structure and ground state.", "A partly filled 5f shell has several states in r²SCAN, and a calculation can end in one that is up to 0.1 eV per atom above the lowest, with another gap and another ranking of the magnetic orders. An order of the 5f electrons can distort a crystal far more here than it really does: in our tests it strained a cubic one by 3.5%.", "The ground state's moments on neptunium are the spins alone, without the orbital moments that spin–orbit coupling brings. The real moments on neptunium, and their order, may be quite different, or they may vanish.", "r²SCAN puts the filled 5f levels of neptunium too high and the empty ones too low, so the real gap may be much wider than r²SCAN's, as it was by 1.5 to 2 eV in our tests of three dioxides.", "r²SCAN+U can choose the wrong magnetic order, or give one to a crystal that really has none."], "caution": "The crystal's structure or ground state is in some doubt; see the notes after the results.", "values": {"band_gap_eV": 2.19, "gap_type": "indirect", "valence_top_at": "zone-boundary point k = (0.5, −0.5, 0)", "conduction_bottom_at": "Γ", "least_direct_gap_eV": 2.26, "least_direct_gap_at": "zone-boundary point k = (0.5, −0.5, 0)", "band_gap_with_spin_orbit_eV": null, "sizes_of_the_largest_moments_within_atomic_spheres_μB": {"Mn": 3.96, "Np": 1.19}}, "structure": {"cell": {"a": 5.705, "b": 6.222, "c": 7.901, "alpha": 106.35, "beta": 98.53, "gamma": 110.34}, "sites": [["Sr", "2i", 0.3493, 0.6788, 0.1925], ["Mn", "2i", 0.3344, 0.6951, 0.7417], ["Np", "1a", 0, 0, 0], ["Np", "1b", 0, 0, 0.5], ["O", "2i", 0.0718, 0.6944, 0.8906], ["O", "2i", 0.1346, 0.9748, 0.2513], ["O", "2i", 0.2715, 0.3454, 0.6192], ["O", "2i", 0.274, 0.8914, 0.5917], ["O", "2i", 0.3758, 0.2416, 0.0367]], "relaxed_in": "r²SCAN+U (U = 1.7 eV on Mn)", "starting_structure": "a calculated one from the Alexandria database"}, "ground_state": {"method": "r²SCAN+U", "program": "dft", "energy_above_hull_meV_per_atom": 57, "band_gap_eV": 1.2, "band_gap_with_spin_orbit_eV": 1.03, "magnetic_order": "ferromagnetic"}, "notes_on_the_results": {"notes": ["Both edges belong to the majority spin.", "HSE06 with spin–orbit coupling isn't set up here for magnets. The change that the coupling makes in r²SCAN+U would leave a gap of 2.02 eV, but what it does to this partly filled shell there needn't hold in HSE06.", "The remaining notes are on the crystal's structure and ground state.", "The crystal's relaxation began in space group C2/c with 16 atoms in the primitive cell, and didn't keep that symmetry.", "The gap depends on the magnetic order: on the k-points of the final runs in r²SCAN+U, an order with opposed spins at +7.2 meV per Mn or Np atom has a gap about 0.4 eV wider than the given order's."]}, "run_times": {"this_property": ["HSE06 single point with band energies, 2 runs (16 atoms, 36 k-points, bands at 6 k-points, spin-polarised): 4.2 to 7.0 min each on 16 vCPUs (AMD EPYC).", "PBEsol+U single point, 2 runs (16 atoms, 18 k-points, spin-polarised): 12 to 25 s each on 4 vCPUs (AMD EPYC).", "PBEsol+U search for the lowest filling of the orbitals (16 atoms, 18 k-points, spin-polarised, light settings): 6.9 min on 4 vCPUs (AMD EPYC).", "Together these used 3.5 vCPU-hours."]}}